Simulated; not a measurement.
{"formula": "CrP4O12", "space_group": "C2/c", "property": "electric field gradients and quadrupole couplings", "method": {"name": "r²SCAN+U (U = 1 eV on Cr)", "program": "dft", "known_error": "In our tests on 74 crystals, none a known magnet or with a U, 83 quadrupole couplings lay typically 10% from the measured ones, but small ones can be far off, and in four salts with nearly degenerate d orbitals Fe's Mössbauer splittings were mostly 1.6 to 3 times too large."}, "notes": ["The gradients are for atoms at rest. Vzz is the tensor's principal value of largest size. A coupling is the size of eQVzz/h, for the isotope's tabulated quadrupole moment Q (Stone, IAEA, INDC(NDS)-0833, 2021). A site's number counts its element's sites in the structure's order.", "The gradients are those of the magnetic state, whose order, uneven filling of the orbitals or slight distortion can give a site a gradient or an asymmetry that the structure's symmetry forbids. Where it makes a site's atoms differ, the largest is given. An NQR line leaves out the hyperfine field of that order, which would split it.", "The remaining notes are on the crystal's structure and ground state.", "r²SCAN+U can choose the wrong magnetic order, or give one to a crystal that really has none."], "caution": "Some of these results are doubtful; see the notes after them.", "structure": {"cell": {"a": 11.82, "b": 8.126, "c": 9.694, "beta": 116.82}, "sites": [["Cr", "4c", 0.25, 0.25, 0], ["P", "8f", 0.0011, 0.2394, 0.4702], ["P", "8f", 0.1848, 0.0129, 0.6943], ["O", "8f", 0.0118, 0.3898, 0.3947], ["O", "8f", 0.0591, 0.0902, 0.1524], ["O", "8f", 0.0732, 0.2419, 0.9353], ["O", "8f", 0.1381, 0.1651, 0.5787], ["O", "8f", 0.225, 0.4117, 0.8395], ["O", "8f", 0.233, 0.0725, 0.8563]], "relaxed_in": "r²SCAN+U (U = 1 eV on Cr)", "starting_structure": "a calculated one from the Materials Project"}, "values": {"sites": {"Cr": {"Vzz_1e21_V_per_m2": 4.76, "asymmetry": 0.74, "isotope": "53Cr", "quadrupole_coupling_size_MHz": 17.3, "highest_NQR_line_MHz": 9.4}, "P1": {"Vzz_1e21_V_per_m2": -8.21, "asymmetry": 0.45}, "P2": {"Vzz_1e21_V_per_m2": -6.4, "asymmetry": 0.62}, "O1": {"Vzz_1e21_V_per_m2": -5.95, "asymmetry": 0.96, "Vzz_axis": "at 89° to its shortest bond (to P)", "isotope": "17O", "quadrupole_coupling_size_MHz": 3.68, "highest_NQR_line_MHz": 0.981}, "O2": {"Vzz_1e21_V_per_m2": 13.2, "asymmetry": 0.35, "Vzz_axis": "at 25° to its shortest bond (to P)", "isotope": "17O", "quadrupole_coupling_size_MHz": 8.16, "highest_NQR_line_MHz": 2.39}, "O3": {"Vzz_1e21_V_per_m2": 8.73, "asymmetry": 0.23, "Vzz_axis": "at 15° to its shortest bond (to P)", "isotope": "17O", "quadrupole_coupling_size_MHz": 5.41, "highest_NQR_line_MHz": 1.61}, "O4": {"Vzz_1e21_V_per_m2": 13.8, "asymmetry": 0.39, "Vzz_axis": "at 24° to its shortest bond (to P)", "isotope": "17O", "quadrupole_coupling_size_MHz": 8.54, "highest_NQR_line_MHz": 2.49}, "O5": {"Vzz_1e21_V_per_m2": 10.2, "asymmetry": 0.3, "Vzz_axis": "at 16° to its shortest bond (to P)", "isotope": "17O", "quadrupole_coupling_size_MHz": 6.31, "highest_NQR_line_MHz": 1.86}, "O6": {"Vzz_1e21_V_per_m2": 10.9, "asymmetry": 0.04, "Vzz_axis": "towards a neighbouring P", "isotope": "17O", "quadrupole_coupling_size_MHz": 6.74, "highest_NQR_line_MHz": 2.02}}}, "ground_state": {"method": "r²SCAN+U", "program": "dft", "energy_above_hull_meV_per_atom": 82, "magnetic_order": "ferromagnetic", "kind_of_order_is_decided_in_this_method": false}, "notes_on_the_results": {"notes": ["By Löwdin's projections, O2's p orbital along the axis of Vzz holds 1.48 electrons, and the two across it 1.80 each on average; O4's p orbital along the axis of Vzz holds 1.47 electrons, and the two across it 1.80 each on average; O6's p orbital along the axis of Vzz holds 1.53 electrons, and the two across it 1.77 each on average. These counts move charge from anions to cations, so they compare only between sites with like neighbours, and to about 0.03 electron. In our tests such counts followed large changes of a gradient, but not always those of about 10%.", "At Cr, P1 and P2, a coarser mesh of k-points may change the gradient by up to a quarter, or by 0.04 × 10²¹ V/m² where it is small.", "Where the asymmetry is near 1, Vzz's sign and axis say little.", "The remaining notes are on the crystal's structure and ground state.", "Started from a learned potential's guess instead, DFT relaxes the crystal into another form, with space group C2/c and 12.17 Å³ per atom, which is 7 meV per atom lower, and which the energy above the hull doesn't count.", "The electrons with a U may settle in several states, and this is the lowest that a search found in this cell.", "The crystal comes out as a metal with its U, which suits insulators: a U favours moments, and an order of charges or orbitals that would open a gap can be missed."]}, "run_times": {"this_property": ["r²SCAN+U single point with electric field gradients, 2 runs (34 atoms, spin-polarised): 28 s (144 k-points) and 44 s (245 k-points) on 16 vCPUs (AMD EPYC).", "r²SCAN+U single point (34 atoms, 240 k-points, spin-polarised): 52 s on 16 vCPUs (AMD EPYC).", "Together these used 33 vCPU-minutes."]}}